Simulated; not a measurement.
{"formula": "Sc5BSe4", "space_group": "I4/m", "property": "Bader charges", "method": {"name": "r²SCAN, with Bader's analysis of the density", "program": "our DFT code", "known_error": "In our tests on over 100 crystals, our DFT code's and VASP's mean charges of an element differed by 0.01 e in the median, and by about 0.3 e at most, in perchlorates, where our DFT code's match a calculation with all the electrons."}, "notes": ["A Bader charge is not an oxidation state: in a salt it's usually smaller, and in an alloy it also counts how the atoms share the space.", "Our own script averages the atoms' charges, and gives any maximum of the density on a bond between two like atoms of a non-metal or metalloid to those atoms.", "Electrons between the atoms, as in an electride, count as an atom's unless the density has a maximum there."], "values": {"mean_charges_e": {"Sc": 1.62, "B": -2.31, "Se": -1.45}, "mean_basin_volumes_Å3": {"Sc": 11.3, "B": 23.3, "Se": 28.8}}, "structure": {"cell": {"a": 8.534, "c": 5.348}, "sites": [["Sc", "2a", 0, 0, 0], ["Sc", "8h", 0.2375, 0.4103, 0], ["B", "2b", 0, 0, 0.5], ["Se", "8h", 0.0937, 0.696, 0]], "relaxed_in": "r²SCAN", "starting_structure": "a calculated one from the Alexandria database"}, "ground_state": {"method": "r²SCAN", "program": "our DFT code", "energy_above_hull_meV_per_atom": 26, "magnetic_order": "none"}, "run_times": {"this_property": ["Our DFT code, r²SCAN single point with Bader charges (10 atoms, 500 k-points): 30 s on 4 vCPUs (AMD EPYC)."]}}